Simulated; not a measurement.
{"material": "amorphous SiO₂/largely crystalline HfO₂ with an oxide layer of 75% Zr and 25% Nd", "family": "dipole layers between amorphous silica and largely crystalline hafnia", "design": {"dopant": "Zr", "codopant": "Nd", "share": 25}, "added_cations_1e14_per_cm2": {"Nd": 1.81, "Zr": 5.44}, "method": "Learned potentials made this structure. NEP89 quenched the two films, and PET-MAD relaxed them, and then, with every mass set to 25 u, melted the middle of the stack at 5000 K, held it at 3200 K for 4.5 ps, cooled it to 1400 K in 9 ps and then to 100 K, and relaxed it. r²SCAN in our DFT code at 500 eV (PAW, Γ point, dipole correction) then relaxed it for up to 12 steps, towards 0.12 eV/Å. Atoms tagged 0 stayed where the potentials put them, and those tagged 2 moved as one body. The undoped stacks' and crystalline oxides' values were calculated beforehand in our DFT code, with the same PAW files. A threshold shift is the vacuum step of a blank, which is the same stack with a layer of HfO₂, less this stack's. The learned potential is poor for open 4f shells, so it melted La in place of Nd, and only the DFT relaxation tells the two apart. There Nd is trivalent, with its 4f electrons held in the core, so their levels are left out of the gap.", "check_against_measurements": "This method missed its check: for six elements, differences between mean shifts were 0.32 V off, where 0.25 was allowed and predicting no change gives 0.44. That supports a large change's direction, and not its size. The other quantities are unchecked. No measured shift was compared for Nd. No measured shift was compared for Zr.", "limits": "There is no silicon channel, gate metal or fixed charge, and the layer was put at the interface by hand. The potentials have no explicit long-range electrostatics. PET-MAD's energies favour large dipoles more than r²SCAN's do, so it probably exaggerates differences between layers. The slab's free faces can set its gap. The melt's height is fixed by an assumed volume for each oxide, which the added thickness mostly repeats.", "note": "This is one small glass. Its step scatters from glass to glass by 0.6 to 1.2 V, depending on the layer, so only the mean of many is a prediction. A state's shares are as our DFT code divides it among the atoms, and another division would give other shares.", "caution": "Some of these results are doubtful; see the notes after them.", "zero_of_the_shifts": "The blank only adds HfO₂ to HfO₂, which should shift nothing, yet its vacuum step lies 0.26 ± 0.05 V from that of the stack with no layer, for an unknown cause. So the zero of these shifts is unsure by about that much, and those from the blank were mostly more negative than the measured ones. This layer's mean shift is negative from the blank and positive from the stack with no layer, so the calculation doesn't show which way it moves a threshold.", "threshold_shift_of_all_cells_V": {"mean": -0.208, "standard_error": 0.073, "cells": 128, "mean_from_the_stack_with_no_layer": 0.056}, "r2SCAN": {"vacuum_step_hafnia_less_silica_eV": -0.455, "slab_gap_eV": 4.102, "highest_filled_state_shares": {"Si": 0.0, "O": 0.95, "Hf": 0.05, "Nd": 0.0, "Zr": 0.0}, "lowest_empty_state_shares": {"Si": 0.0, "O": 0.34, "Hf": 0.11, "Nd": 0.05, "Zr": 0.5}, "threshold_shift_V": -1.018, "largest_force_left_eV_per_angstrom": 0.102, "dopants": {"Nd": {"effective_coordination_number": 5.68, "oxygen_bond_angstrom": 2.396, "share_of_its_oxygens_on_Si": 0.4, "share_of_its_oxygens_on_Hf": 0.4}, "Zr": {"effective_coordination_number": 5.74, "oxygen_bond_angstrom": 2.099, "share_of_its_oxygens_on_Si": 0.2, "share_of_its_oxygens_on_Hf": 0.68}}, "Si_O_Si_bridges": 45, "oxygens_on_one_Si": 6, "O_O_bonds": 0}, "structure_from_the_learned_potentials": {"cell_angstrom": [10.5, 10.5, 29.0], "elements": "Si Si O O O O O Si O O Si O O O Si O O O Si O O Si Si O O O O Si O O O O Si O Si O Si O Si O O O O O Si O Si Si Si O O Si Si O O O O O O Si O O O O O Si O Si Si O Si O O O O Hf O Hf Hf Hf O O O O O O Hf Hf Hf O O O Hf Hf Hf O O O O O Hf O O O O Hf Hf O O Hf O Hf O O O Hf Hf O O O Hf Hf O O Hf O Hf Hf O Hf O Hf O O O O O O O O O O O O O Nd O O O Zr Zr Zr O O O O Zr O O O Zr Zr Nd O O O O", "tags": "00011101010000001100100100011011000111101101111110000000010110110001011022212212211211211212211211212222111122221212121212111122212211111111222211111111111111111111111", "positions_angstrom": [[7.484, 8.54, 6.116], [7.099, 0.85, 6.105], [1.597, 6.34, 5.774], [5.305, 0.316, 11.963], [5.56, 4.682, 12.092], [8.588, 9.934, 12.028], [4.735, 9.194, 8.783], [1.82, 8.658, 11.569], [6.748, 2.186, 5.238], [0.118, 0.817, 11.091], [2.865, 2.581, 6.241], [6.34, 3.605, 7.349], [8.898, 7.745, 6.163], [1.711, 3.65, 5.804], [1.023, 4.974, 6.415], [5.766, 0.5, 7.004], [3.085, 4.762, 12.673], [8.412, 4.863, 12.364], [5.43, 6.338, 5.88], [4.28, 2.982, 5.601], [6.298, 2.492, 10.85], [6.027, 9.98, 8.255], [9.657, 0.68, 7.935], [9.927, 3.165, 11.185], [5.428, 6.012, 7.495], [2.886, 7.628, 7.731], [1.308, 4.886, 8.017], [4.513, 4.147, 13.249], [1.832, 5.898, 10.269], [9.919, 5.189, 6.224], [6.554, 0.264, 9.566], [0.533, 5.206, 12.412], [6.574, 5.019, 8.132], [10.076, 2.051, 8.729], [5.82, 3.424, 5.808], [1.804, 2.643, 10.126], [5.56, 1.046, 10.569], [3.674, 2.895, 16.365], [1.99, 5.733, 11.92], [6.456, 7.503, 5.45], [4.117, 1.291, 9.863], [9.837, 5.398, 10.026], [7.07, 8.876, 7.664], [2.236, 7.264, 12.352], [5.63, 3.97, 10.654], [6.56, 4.869, 9.714], [9.745, 4.784, 11.51], [5.245, 0.997, 13.462], [9.725, 9.945, 10.856], [3.097, 2.569, 7.84], [2.08, 8.963, 5.645], [1.762, 10.338, 6.475], [2.645, 7.499, 6.126], [8.332, 1.097, 7.125], [2.472, 10.2, 7.919], [7.482, 9.965, 5.304], [10.321, 6.966, 8.174], [2.629, 8.77, 10.162], [4.007, 6.961, 5.437], [0.627, 5.863, 9.142], [9.392, 0.639, 14.474], [2.395, 1.121, 5.72], [9.416, 10.109, 9.203], [4.161, 3.841, 9.963], [0.201, 0.15, 6.804], [9.241, 6.435, 7.053], [7.943, 5.784, 7.744], [0.269, 2.158, 10.209], [3.154, 8.936, 8.653], [0.241, 8.686, 11.11], [3.262, 2.592, 9.425], [5.884, 4.93, 5.152], [5.539, 4.254, 21.832], [5.541, 7.755, 21.825], [8.066, 0.761, 22.026], [10.4, 7.673, 19.756], [8.063, 7.759, 22.023], [4.282, 0.754, 23.409], [5.368, 0.743, 19.723], [9.532, 4.257, 23.421], [2.812, 7.751, 22.016], [1.44, 9.539, 20.18], [1.376, 6.054, 20.104], [0.292, 0.767, 21.827], [1.44, 2.494, 19.99], [9.361, 2.482, 20.034], [4.284, 4.252, 23.414], [0.025, 0.598, 16.163], [2.748, 9.53, 18.547], [5.572, 2.506, 23.789], [1.086, 7.908, 18.109], [0.288, 4.255, 21.838], [9.532, 7.758, 23.41], [7.765, 5.753, 18.21], [0.107, 0.789, 19.694], [3.133, 2.5, 23.843], [1.314, 0.48, 17.99], [0.61, 2.537, 16.65], [0.324, 9.509, 23.772], [6.739, 9.54, 20.151], [1.701, 9.505, 22.304], [0.29, 7.753, 21.827], [2.816, 0.758, 22.018], [3.134, 9.502, 23.83], [6.807, 0.941, 13.942], [7.988, 9.651, 18.281], [7.822, 2.447, 18.638], [6.616, 3.906, 17.807], [8.383, 6.013, 23.842], [9.536, 0.759, 23.412], [5.543, 0.765, 21.83], [1.696, 2.505, 22.317], [4.187, 9.582, 19.983], [5.572, 9.506, 23.776], [3.584, 4.445, 18.373], [6.948, 6.007, 22.314], [2.437, 2.609, 17.869], [8.064, 4.258, 22.035], [6.176, 8.575, 17.898], [3.134, 6.008, 23.84], [5.407, 7.909, 19.738], [6.951, 9.509, 22.313], [3.747, 6.241, 16.399], [3.474, 9.147, 16.574], [10.253, 4.345, 16.352], [0.789, 9.193, 15.701], [4.281, 7.752, 23.404], [1.696, 6.002, 22.317], [8.385, 9.508, 23.841], [0.019, 4.23, 19.781], [0.323, 6.009, 23.788], [6.948, 2.509, 22.319], [6.616, 2.349, 20.201], [8.693, 9.524, 16.31], [9.418, 9.563, 19.764], [8.878, 7.695, 18.127], [9.32, 5.9, 19.792], [9.099, 4.064, 18.065], [3.706, 7.491, 18.739], [6.672, 0.792, 18.148], [8.384, 2.507, 23.848], [5.572, 6.006, 23.781], [0.324, 2.504, 23.791], [2.813, 4.254, 22.032], [9.088, 7.77, 14.37], [7.552, 5.883, 14.402], [2.154, 9.733, 12.696], [6.3, 6.186, 16.748], [1.139, 4.395, 18.094], [2.53, 9.905, 14.67], [4.85, 4.454, 16.774], [2.342, 6.116, 17.926], [8.826, 5.918, 16.335], [6.624, 6.294, 19.819], [9.219, 0.938, 17.988], [0.892, 6.066, 16.203], [5.124, 7.868, 16.336], [9.083, 3.733, 14.841], [4.386, 0.095, 14.428], [6.396, 8.281, 14.783], [8.089, 9.523, 14.221], [10.049, 7.69, 16.288], [8.59, 2.287, 13.156], [5.192, 4.705, 14.604], [4.602, 2.516, 13.252], [1.643, 1.005, 15.023], [3.706, 1.145, 18.657]]}, "structure_after_r2SCAN": {"cell_angstrom": [10.5, 10.5, 29.0], "elements": "Si Si O O O O O Si O O Si O O O Si O O O Si O O Si Si O O O O Si O O O O Si O Si O Si O Si O O O O O Si O Si Si Si O O Si Si O O O O O O Si O O O O O Si O Si Si O Si O O O O Hf O Hf Hf Hf O O O O O O Hf Hf Hf O O O Hf Hf Hf O O O O O Hf O O O O Hf Hf O O Hf O Hf O O O Hf Hf O O O Hf Hf O O Hf O Hf Hf O Hf O Hf O O O O O O O O O O O O O Nd O O O Zr Zr Zr O O O O Zr O O O Zr Zr Nd O O O O", "tags": "00011101010000001100100100011011000111101101111110000000010110110001011022212212211211211212211211212222111122221212121212111122212211111111222211111111111111111111111", "positions_angstrom": [[7.484, 8.54, 6.116], [7.099, 0.85, 6.105], [1.597, 6.34, 5.774], [5.182, 0.332, 11.95], [5.451, 4.666, 12.045], [8.403, 9.978, 11.749], [4.735, 9.194, 8.783], [1.723, 8.714, 11.501], [6.748, 2.186, 5.238], [0.104, 0.771, 10.992], [2.865, 2.581, 6.241], [6.34, 3.605, 7.349], [8.898, 7.745, 6.163], [1.711, 3.65, 5.804], [1.023, 4.974, 6.415], [5.766, 0.5, 7.004], [2.932, 4.835, 12.588], [8.256, 5.075, 12.131], [5.43, 6.338, 5.88], [4.28, 2.982, 5.601], [6.204, 2.506, 10.858], [6.027, 9.98, 8.255], [9.657, 0.68, 7.935], [9.785, 3.146, 11.24], [5.428, 6.012, 7.495], [2.886, 7.628, 7.731], [1.308, 4.886, 8.017], [4.322, 4.214, 13.176], [1.768, 5.991, 10.255], [9.919, 5.189, 6.224], [6.496, 0.3, 9.566], [0.388, 5.286, 12.348], [6.574, 5.019, 8.132], [10.076, 2.051, 8.729], [5.82, 3.424, 5.808], [1.719, 2.709, 10.145], [5.466, 1.052, 10.554], [3.261, 3.518, 15.943], [1.849, 5.834, 11.9], [6.456, 7.503, 5.45], [4.021, 1.311, 9.875], [9.828, 5.268, 9.898], [7.07, 8.876, 7.664], [2.093, 7.357, 12.36], [5.534, 3.983, 10.603], [6.519, 4.862, 9.707], [9.64, 4.81, 11.421], [5.014, 1.069, 13.42], [9.662, 9.954, 10.742], [3.097, 2.569, 7.84], [2.08, 8.963, 5.645], [1.762, 10.338, 6.475], [2.645, 7.499, 6.126], [8.332, 1.097, 7.125], [2.472, 10.2, 7.919], [7.482, 9.965, 5.304], [10.321, 6.966, 8.174], [2.593, 8.746, 10.133], [4.007, 6.961, 5.437], [0.613, 5.858, 9.114], [9.148, 1.112, 13.965], [2.395, 1.121, 5.72], [9.372, 10.067, 9.108], [4.082, 3.869, 9.914], [0.201, 0.15, 6.804], [9.241, 6.435, 7.053], [7.943, 5.784, 7.744], [0.189, 2.179, 10.246], [3.154, 8.936, 8.653], [0.146, 8.68, 11.041], [3.167, 2.612, 9.428], [5.884, 4.93, 5.152], [5.037, 4.83, 21.361], [5.04, 8.331, 21.354], [7.565, 1.337, 21.555], [9.895, 8.237, 19.316], [7.562, 8.335, 21.552], [3.781, 1.33, 22.938], [4.921, 1.304, 19.25], [9.03, 4.833, 22.95], [2.311, 8.328, 21.545], [0.935, 10.084, 19.73], [0.879, 6.607, 19.634], [-0.21, 1.344, 21.357], [0.962, 3.053, 19.526], [8.886, 3.016, 19.588], [3.782, 4.829, 22.944], [-0.355, 1.125, 15.714], [2.282, 10.071, 18.163], [5.071, 3.083, 23.318], [0.581, 8.438, 17.668], [-0.214, 4.831, 21.367], [9.031, 8.334, 22.939], [7.34, 6.31, 17.817], [-0.367, 1.353, 19.232], [2.631, 3.076, 23.373], [0.862, 1.017, 17.557], [0.216, 3.074, 16.137], [-0.178, 10.085, 23.301], [6.273, 10.111, 19.661], [1.199, 10.081, 21.834], [-0.212, 8.33, 21.357], [2.315, 1.334, 21.548], [2.632, 10.079, 23.359], [6.549, 1.19, 13.894], [7.533, 10.217, 17.796], [7.381, 2.996, 18.185], [6.196, 4.51, 17.454], [7.881, 6.589, 23.372], [9.034, 1.335, 22.942], [5.041, 1.341, 21.359], [1.195, 3.081, 21.847], [3.735, 10.158, 19.546], [5.07, 10.082, 23.306], [3.114, 4.989, 17.997], [6.447, 6.583, 21.844], [2.008, 3.155, 17.4], [7.562, 4.834, 21.564], [5.686, 9.155, 17.394], [2.632, 6.584, 23.37], [4.933, 8.473, 19.278], [6.449, 10.085, 21.842], [3.393, 6.826, 16.023], [2.971, 9.529, 16.288], [9.845, 4.869, 15.966], [0.374, 9.695, 15.265], [3.779, 8.328, 22.934], [1.194, 6.578, 21.846], [7.883, 10.084, 23.37], [-0.437, 4.777, 19.328], [-0.179, 6.586, 23.318], [6.447, 3.085, 21.849], [6.146, 2.905, 19.727], [8.361, 10.013, 15.866], [8.933, 10.145, 19.286], [8.385, 8.248, 17.72], [8.838, 6.448, 19.367], [8.677, 4.601, 17.656], [3.166, 8.001, 18.481], [6.226, 1.358, 17.666], [7.883, 3.083, 23.378], [5.07, 6.582, 23.31], [-0.177, 3.08, 23.321], [2.311, 4.83, 21.561], [8.84, 8.115, 13.995], [7.203, 6.321, 14.079], [2.061, 9.902, 12.492], [5.914, 6.772, 16.294], [0.692, 4.928, 17.65], [2.163, 10.284, 14.46], [4.455, 5.058, 16.469], [1.909, 6.666, 17.531], [8.449, 6.45, 15.976], [6.149, 6.869, 19.372], [8.782, 1.501, 17.484], [0.514, 6.576, 15.774], [4.776, 8.456, 15.771], [8.443, 4.18, 14.667], [4.224, 0.086, 14.386], [6.177, 8.593, 14.238], [7.868, 9.854, 13.788], [9.674, 8.174, 15.933], [8.013, 2.767, 13.018], [5.028, 4.949, 14.412], [4.35, 2.574, 13.193], [1.429, 1.471, 14.733], [3.256, 1.695, 18.185]]}, "notes_on_the_results": {"known_limit": "Where our DFT code holds a lanthanide's 4f shell in the core, it uses pslibrary's PAW files with an added f projector. That projector was set by agreement with VASP, so a repeat in VASP isn't wholly independent. "}, "run_times": ["melt and quench of 2 cells with the learned potential PET-MAD, 64 runs (167 atoms): 2,151 to 5,577 s each on 4 vCPUs (AMD EPYC, Intel Xeon).", "r²SCAN relaxation in our DFT code, 128 runs (167 atoms): 138 to 775 s each on 16 vCPUs (AMD EPYC, Intel Xeon).", "HSE06 single point in our DFT code, 4 runs (167 atoms): 468 to 963 s each on 16 vCPUs (AMD EPYC, Intel Xeon)."]}